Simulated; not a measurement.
{"layers_of": "Si", "formula": "Si", "series": "Only the coverage changes.", "face": "Co(0001)", "about": "Part of a network of reactions for the thermal atomic layer deposition of Co on itself. The slab was cut from the crystal at rev-vdW-DF2's lattice (a = 2.478, c = 4.003 Å), and is 6.0 Å thick, with its lowest 50% of atoms held. It's a magnet in rev-vdW-DF2, with up to 1.7 μB on an atom, and the learned potentials that proposed its structures take no spin. In rev-vdW-DF2's tests of this slab with Cl, CO and an adatom, a finer k-mesh than the energies' moved an energy of adsorption by up to 0.02 eV (1.2%), a wider cell (where the site was the same) by 0.01 eV (0.7%), and more held layers by 0.02 eV (0.9%), where the percentages are of those energies' mean size. r²SCAN+rVV10 makes the clean slab a stronger magnet than rev-vdW-DF2 does (1.80 μB an atom against 1.67), and can stand apart on it: counted from CH₄ and H₂, it puts a C atom 0.67 eV higher, against at most 0.13 on the pure metals without spin.", "method": "Plane-wave PAW DFT in our DFT code. rev-vdW-DF2 made the structures and vibrations, from starts that learned potentials proposed, and r²SCAN+rVV10, optB88-vdW and RPBE are single points on those structures. optB88-vdW is close kin to rev-vdW-DF2, so their agreement shows little. RPBE has no dispersion, so it binds large fragments too weakly, to the slab and to each other. A star marks what is adsorbed. Energies are electronic, with no zero-point energy unless they say so. PET-MAD ran with D3 dispersion. The slab is Co64, with its lowest 32 atoms held, in a cell of 0.85 nm² by 20 Å, with a dipole correction. Its k-mesh is 2×2 shifted for structures and 3×3 shifted for energies, which are extrapolated from a Gaussian smearing of 0.2 eV. Each energy had a search for lower electronic states. rev-vdW-DF2's also tested for a magnet, and the other methods have spin only where it found one. Each layer is the lowest that was found with every copy whole and touching the slab, and with no atom of the slab over about 1.8 Å from its site. It has to repeat with the cell, so an order that doesn't fit is missed. Copies may not come within bonding distance, of about 1.25 single bonds, except by metal, Si or B atoms, or as bare P. Nothing here tests a layer against breaking up, or against a compound of the film.", "known_errors": ["Against 9 binding energies of H, O and small molecules on Ru, Rh and Ir, derived from measurements, the mean absolute error was 0.33 eV (29% of the mean size) in rev-vdW-DF2, 0.49 (43%) in r²SCAN+rVV10, 0.33 (29%) in optB88-vdW and 0.29 (25%) in RPBE. In rev-vdW-DF2, all of them were too strong. RPBE's error is mostly that of NH₃ and two alkanes, which it binds too weakly or not at all. In rev-vdW-DF2, 7 differences between them of over 0.2 eV (0.61 on average) were 25% off, and 100% had the right sign. So rev-vdW-DF2 missed our pass mark (0.2 eV and 25%, with differences under 50% off and 85% right in sign). Trends between faces are barely tested. No measured case had a halogen, a precursor or a large ligand, or was on Mo or a compound.", "Against the 7 densest layers seen in vacuum on Ru and Rh, the mean absolute error was 0.10 of a layer (17% of the mean size) in rev-vdW-DF2, 0.14 (23%) in r²SCAN+rVV10, 0.10 (17%) in optB88-vdW and 0.08 (14%) in RPBE. Ours end where one more molecule binds by under 30 kT, partly at assumed temperatures, and Cl's and Br's were 56% and 31% too dense in rev-vdW-DF2, though slow sticking may limit the measured ones. Against 2 measured falls of binding with coverage on Ru, the mean absolute error was 0.18 eV (41% of the mean size) in rev-vdW-DF2, 0.15 (34%) in r²SCAN+rVV10, 0.18 (40%) in optB88-vdW and 0.07 (16%) in RPBE. So rev-vdW-DF2 met our pass mark (20% in the layers, and 0.2 eV and 50% in the falls). No measured case was of a large ligand, or on Mo or a compound.", "For 42 random fragments and faces, a search twice as long from another seed differed by 0.010 eV a copy on average over 216 counts (4% of their mean change with coverage), and 0.24 at worst, where no atom of the slab had moved by over 0.8 Å. Where one had, it was 0.037 eV a copy on average over 69 counts (11% of their mean change with coverage), and 0.23 at worst.", "In 54 random cases with no spin in the narrower cells, VASP's r²SCAN+rVV10 gave the changes in a copy's mean energy with coverage within 0.011 eV of this program's on average (2.4% of their mean size), and 0.05 eV at worst."], "search": "At each count the learned potential PET-MAD began 64 to 80 relaxations, of ordered and random arrangements and of changes to the lowest. Another learned potential also ranked the lowest, with short anneals. DFT relaxed up to 4 of each count, and a lower one may exist.", "reaction": "SiH4(g) → Si* + 2 H2(g)", "how_to_read": "A further copy's energy is the mean for those added since the row before. Structures have z from the clean slab's highest atom. Only the last listed copy vibrates, with everything else still, and it needn't be a typical one.", "clean_face_in_rev-vdW-DF2": {"sides_Å": [[9.91, 0.0], [-4.96, 8.58]], "repeats_of_its_smallest_cell": 16, "work_function_eV": 5.21, "highest_atoms_Å": "Co 0.00 1.43 -1.94; Co -1.24 3.57 -1.94; Co -2.48 5.72 -1.94; Co -3.72 7.87 -1.94; Co 2.48 1.43 -1.94; Co 1.24 3.57 -1.94; Co 0.00 5.72 -1.94; Co -1.24 7.87 -1.94; Co 4.96 1.43 -1.94; Co 3.72 3.57 -1.94; Co 2.48 5.72 -1.94; Co 1.24 7.87 -1.94; Co 7.44 1.43 -1.94; Co 6.20 3.58 -1.94; Co 4.96 5.72 -1.94; Co 3.72 7.87 -1.94; Co 1.24 0.71 0.00; Co 0.00 2.86 0.00; Co -1.24 5.01 0.00; Co -2.48 7.15 0.00; Co 3.72 0.72 0.00; Co 2.47 2.86 0.00; Co 1.24 5.01 0.00; Co 0.00 7.15 0.00; Co 6.19 0.71 0.00; Co 4.95 2.86 0.00; Co 3.72 5.01 0.00; Co 2.48 7.15 0.00; Co 8.67 0.71 0.00; Co 7.43 2.86 0.00; Co 6.19 5.01 0.00; Co 4.95 7.15 0.00"}, "layers": [{"copies": 1, "per_nm²": 1.2, "each_further_copy_eV": {"rev-vdW-DF2": -0.6, "r²SCAN+rVV10": -0.19, "optB88-vdW": -0.5, "RPBE": -0.11, "range": "0.49 eV, 140% of their mean size (0.41 eV without RPBE)", "signs": "agree"}, "in_rev-vdW-DF2": {"copies_by_their_bonds": {"Si to 3 Co": 1}, "bonds_to_the_slab_Å": {"Si–Co": "2.24 to 2.25"}, "mean_bader_charge_e": 0.35, "work_function_eV": 5.09, "moment_of_the_cell_μB": {"clean": 106.89, "with_it": 105.34}, "largest_move_of_a_slab_atom_Å": 0.07, "the_last_copy's_wavenumbers_cm-1": "160 161 315", "structure_Å": "Si -1.24 3.58 1.68"}}, {"copies": 4, "per_nm²": 4.7, "each_further_copy_eV": {"rev-vdW-DF2": -0.85, "r²SCAN+rVV10": -0.72, "optB88-vdW": -0.7, "RPBE": -0.51, "range": "0.34 eV, 49% of their mean size (0.15 eV without RPBE)", "signs": "agree"}, "mean_of_all_copies_eV": {"rev-vdW-DF2": -0.79, "r²SCAN+rVV10": -0.58, "optB88-vdW": -0.65, "RPBE": -0.41}, "in_rev-vdW-DF2": {"copies_by_their_bonds": {"Si to 3 Co": 4}, "bonds_to_the_slab_Å": {"Si–Co": "2.30 to 2.39"}, "to_the_nearest_other_copy_Å": "2.55", "contacts_of_bonding_length_between_copies": {"Si–Si": 4}, "mean_bader_charge_e": 0.19, "work_function_eV": 5.07, "moment_of_the_cell_μB": {"clean": 106.89, "with_it": 102.28}, "largest_move_of_a_slab_atom_Å": 0.09, "the_last_copy's_wavenumbers_cm-1": "188 209 275", "structure_Å": "Si -4.92 5.87 1.81; Si 9.96 -0.17 1.84; Si 2.43 5.86 1.82; Si -2.51 -0.18 1.84"}}, {"copies": 6, "per_nm²": 7.1, "each_further_copy_eV": {"rev-vdW-DF2": -0.95, "r²SCAN+rVV10": -0.89, "optB88-vdW": -0.76, "RPBE": -0.61, "range": "0.34 eV, 42% of their mean size (0.19 eV without RPBE)", "signs": "agree"}, "mean_of_all_copies_eV": {"rev-vdW-DF2": -0.84, "r²SCAN+rVV10": -0.69, "optB88-vdW": -0.69, "RPBE": -0.48}, "in_rev-vdW-DF2": {"copies_by_their_bonds": {"Si to 3 Co": 6}, "bonds_to_the_slab_Å": {"Si–Co": "2.30 to 2.38"}, "to_the_nearest_other_copy_Å": "2.63 to 2.65", "contacts_of_bonding_length_between_copies": {"Si–Si": 9}, "mean_bader_charge_e": 0.2, "work_function_eV": 4.97, "moment_of_the_cell_μB": {"clean": 106.89, "with_it": 101.11}, "largest_move_of_a_slab_atom_Å": 0.07, "the_last_copy's_wavenumbers_cm-1": "162 210 267", "structure_Å": "Si 3.82 -0.78 1.85; Si -3.83 7.82 1.85; Si 3.82 6.48 1.87; Si 2.47 1.55 1.85; Si 1.16 6.48 1.86; Si 2.50 4.18 1.87"}}, {"copies": 8, "per_nm²": 9.4, "each_further_copy_eV": {"rev-vdW-DF2": -0.9, "r²SCAN+rVV10": -0.75, "optB88-vdW": -0.76, "RPBE": -0.48, "range": "0.42 eV, 58% of their mean size (0.15 eV without RPBE)", "signs": "agree"}, "mean_of_all_copies_eV": {"rev-vdW-DF2": -0.86, "r²SCAN+rVV10": -0.7, "optB88-vdW": -0.7, "RPBE": -0.48}, "in_rev-vdW-DF2": {"copies_by_their_bonds": {"Si to 3 Co": 8}, "bonds_to_the_slab_Å": {"Si–Co": "2.29 to 2.46"}, "to_the_nearest_other_copy_Å": "2.49 to 2.54", "contacts_of_bonding_length_between_copies": {"Si–Si": 10}, "mean_bader_charge_e": 0.16, "work_function_eV": 4.95, "moment_of_the_cell_μB": {"clean": 106.89, "with_it": 99.91}, "largest_move_of_a_slab_atom_Å": 0.24, "the_last_copy's_wavenumbers_cm-1": "209 224 266", "structure_Å": "Si 6.13 1.99 1.84; Si 3.58 6.70 1.91; Si -1.21 7.74 1.85; Si -1.27 2.28 1.87; Si 3.84 3.33 1.89; Si 0.08 0.19 1.92; Si -2.57 9.83 1.92; Si 6.26 -0.57 1.83"}}, {"copies": 10, "per_nm²": 11.8, "each_further_copy_eV": {"rev-vdW-DF2": -1.21, "r²SCAN+rVV10": -1.23, "optB88-vdW": -1.02, "RPBE": -0.91, "range": "0.32 eV, 29% of their mean size (0.21 eV without RPBE)", "signs": "agree"}, "mean_of_all_copies_eV": {"rev-vdW-DF2": -0.93, "r²SCAN+rVV10": -0.81, "optB88-vdW": -0.77, "RPBE": -0.56}, "in_rev-vdW-DF2": {"copies_by_their_bonds": {"Si to 3 Co": 10}, "bonds_to_the_slab_Å": {"Si–Co": "2.29 to 2.44"}, "to_the_nearest_other_copy_Å": "2.44 to 2.55", "contacts_of_bonding_length_between_copies": {"Si–Si": 15}, "mean_bader_charge_e": 0.12, "work_function_eV": 4.85, "moment_of_the_cell_μB": {"clean": 106.89, "with_it": 99.84}, "largest_move_of_a_slab_atom_Å": 0.1, "the_last_copy's_wavenumbers_cm-1": "223 239 267", "structure_Å": "Si 1.24 6.44 1.80; Si -0.97 7.72 1.90; Si 1.24 3.89 1.89; Si -1.25 3.57 1.97; Si 7.44 1.45 1.97; Si 4.96 1.45 1.97; Si -2.49 5.71 1.97; Si -1.51 -0.87 1.89; Si 4.97 5.71 1.98; Si 3.73 3.57 1.98"}}, {"copies": 12, "per_nm²": 14.1, "each_further_copy_eV": {"rev-vdW-DF2": -0.43, "r²SCAN+rVV10": -0.33, "optB88-vdW": -0.23, "RPBE": -0.06, "range": "0.37 eV, 141% of their mean size (0.20 eV without RPBE)", "signs": "agree"}, "mean_of_all_copies_eV": {"rev-vdW-DF2": -0.84, "r²SCAN+rVV10": -0.73, "optB88-vdW": -0.68, "RPBE": -0.48}, "in_rev-vdW-DF2": {"copies_by_their_bonds": {"Si to 3 Co": 11, "Si to 2 Co": 1}, "bonds_to_the_slab_Å": {"Si–Co": "2.27 to 2.68"}, "to_the_nearest_other_copy_Å": "2.38 to 2.49", "contacts_of_bonding_length_between_copies": {"Si–Si": 19}, "mean_bader_charge_e": 0.11, "work_function_eV": 4.83, "moment_of_the_cell_μB": {"clean": 106.89, "with_it": 99.5}, "largest_move_of_a_slab_atom_Å": 0.22, "the_last_copy_is_bonded": "Si to 3 Co", "the_last_copy's_wavenumbers_cm-1": "232 263 272", "structure_Å": "Si 4.23 8.39 2.31; Si 1.06 6.41 1.97; Si 0.09 8.65 1.84; Si -0.19 4.37 1.87; Si 7.14 1.32 1.91; Si 6.18 3.55 1.97; Si -3.34 7.78 2.03; Si 0.40 1.98 1.97; Si -2.38 5.53 1.90; Si 2.82 1.37 2.04; Si 3.43 6.14 1.98; Si 3.79 3.69 1.95"}}, {"copies": 14, "per_nm²": 16.5, "each_further_copy_eV": {"rev-vdW-DF2": 0.5, "r²SCAN+rVV10": 0.9, "optB88-vdW": 0.9, "RPBE": 0.78, "range": "0.40 eV, 52% of their mean size (0.40 eV without RPBE)", "signs": "agree"}, "mean_of_all_copies_eV": {"rev-vdW-DF2": -0.65, "r²SCAN+rVV10": -0.5, "optB88-vdW": -0.45, "RPBE": -0.3}, "in_rev-vdW-DF2": {"copies_by_their_bonds": {"Si to 3 Co": 14}, "bonds_to_the_slab_Å": {"Si–Co": "2.29 to 2.49"}, "to_the_nearest_other_copy_Å": "2.43 to 2.54", "contacts_of_bonding_length_between_copies": {"Si–Si": 36}, "mean_bader_charge_e": 0.13, "work_function_eV": 4.86, "moment_of_the_cell_μB": {"clean": 106.89, "with_it": 95.53}, "largest_move_of_a_slab_atom_Å": 0.13, "the_last_copy's_wavenumbers_cm-1": "178 185 295", "structure_Å": "Si 2.47 4.30 1.73; Si 7.44 1.43 2.00; Si -1.17 3.62 1.99; Si 3.71 7.78 2.00; Si 6.10 3.59 1.99; Si 0.07 1.51 1.99; Si 1.27 7.78 1.99; Si -1.24 7.84 2.00; Si 4.59 5.51 1.92; Si 4.88 1.47 2.00; Si 0.33 5.54 1.92; Si -3.70 7.89 1.99; Si 2.48 1.86 1.92; Si -2.51 5.73 2.00"}}, {"copies": 16, "per_nm²": 18.8, "each_further_copy_eV": {"rev-vdW-DF2": 0.48, "r²SCAN+rVV10": 0.18, "optB88-vdW": 0.9, "RPBE": 0.64, "range": "0.72 eV, 131% of their mean size (0.72 eV without RPBE)", "signs": "agree"}, "mean_of_all_copies_eV": {"rev-vdW-DF2": -0.51, "r²SCAN+rVV10": -0.41, "optB88-vdW": -0.28, "RPBE": -0.18}, "in_rev-vdW-DF2": {"copies_by_their_bonds": {"Si to 3 Co": 16}, "bonds_to_the_slab_Å": {"Si–Co": "2.42 to 2.43"}, "to_the_nearest_other_copy_Å": "2.48", "contacts_of_bonding_length_between_copies": {"Si–Si": 48}, "mean_bader_charge_e": 0.12, "work_function_eV": 4.66, "moment_of_the_cell_μB": {"clean": 106.89, "with_it": 93.72}, "largest_move_of_a_slab_atom_Å": 0.03, "the_last_copy's_wavenumbers_cm-1": "183 309 310", "structure_Å": "Si -1.25 7.87 1.97; Si 2.47 1.44 1.97; Si 6.19 3.58 1.96; Si 3.71 3.58 1.97; Si 1.23 7.87 1.97; Si -3.73 7.87 1.97; Si -1.25 3.58 1.97; Si 3.71 7.87 1.97; Si 1.23 3.58 1.97; Si -2.49 5.73 1.97; Si -0.01 1.44 1.97; Si -0.01 5.73 1.97; Si 4.95 5.73 1.97; Si 2.47 5.73 1.97; Si 7.42 1.44 1.96; Si 4.95 1.44 1.96"}}], "denser_layers": "With 17 copies PET-MAD's relaxations left no such layer: a copy rose out of contact with the slab (32 starts). DFT didn't try that count. So the last row is where the search ended, and a real layer may saturate before or after it.", "unevenness": "In rev-vdW-DF2 these counts lie above patches of a thinner and a denser layer: 4 (0.56 eV a cell), 6 (0.52 eV a cell), 8 (0.57 eV a cell). Either the copies gather into islands, or the cell or the search missed a lower arrangement.", "lower_structures": ["In rev-vdW-DF2, with 14 in the cell, a start in which a copy rose out of contact with the slab ended 1.22 eV a cell lower, so that layer is at best metastable."], "whether_the_methods_agree_on_further_copies": {"margin_eV": 0.05, "on_each_member's_sign": {"agree": 8, "disagree": 0}, "on_each_pair's_order": {"agree": 24, "disagree": 1, "too_close_to_tell": 3}}, "doubts": ["Some of these results are doubtful; see the notes after them."], "notes_on_the_results": {"doubts": ["The layer of 4 changes the cell's moment by -4.6 μB in rev-vdW-DF2, but by -2.4 in r²SCAN+rVV10, so their magnetic states may differ.", "The layer of 6 changes the cell's moment by -5.8 μB in rev-vdW-DF2, but by -2.0 in r²SCAN+rVV10, so their magnetic states may differ.", "The layer of 8 changes the cell's moment by -7.0 μB in rev-vdW-DF2, but by -2.9 in r²SCAN+rVV10, so their magnetic states may differ.", "The layer of 10 changes the cell's moment by -7.0 μB in rev-vdW-DF2, but by -2.5 in r²SCAN+rVV10, so their magnetic states may differ.", "The layer of 12 changes the cell's moment by -7.4 μB in rev-vdW-DF2, but by -3.0 in r²SCAN+rVV10, so their magnetic states may differ.", "The layer of 14 changes the cell's moment by -11.4 μB in rev-vdW-DF2, but by -6.4 in r²SCAN+rVV10, so their magnetic states may differ.", "The layer of 16 changes the cell's moment by -13.2 μB in rev-vdW-DF2, but by -6.4 in r²SCAN+rVV10, so their magnetic states may differ."]}, "run_times": ["a search for a fragment's layers with the learned potential PET-MAD (84 atoms): 1,085 s on 16 vCPUs (AMD EPYC).", "anneals by molecular dynamics, and relaxations with a learned potential, and not DFT, 8 runs (65 to 80 atoms): 78 to 174 s each on one shared H100.", "relaxations with a learned potential, and not DFT, 8 runs (65 to 80 atoms): 1 to 3 s each on one shared H100.", "rev-vdW-DF2 relaxation of a slab in our DFT code, 30 runs (64 to 80 atoms): 70 to 381 s each on 16 vCPUs (AMD EPYC, Intel Xeon).", "rev-vdW-DF2 single point on a slab in our DFT code, with a search for lower electronic states, 10 runs (64 to 80 atoms): 127 to 515 s each on 16 vCPUs (AMD EPYC, Intel Xeon).", "r²SCAN+rVV10 single point on a slab in our DFT code, with a search for lower electronic states, 9 runs (64 to 80 atoms): 273 to 802 s each on 16 vCPUs (AMD EPYC, Intel Xeon).", "optB88-vdW single point on a slab in our DFT code, with a search for lower electronic states, 9 runs (64 to 80 atoms): 112 to 458 s each on 16 vCPUs (AMD EPYC, Intel Xeon).", "RPBE single point on a slab in our DFT code, with a search for lower electronic states, 9 runs (64 to 80 atoms): 107 to 286 s each on 16 vCPUs (AMD EPYC, Intel Xeon).", "rev-vdW-DF2 force constants of an adsorbate by finite differences in our DFT code, 8 runs (65 to 80 atoms): 101 to 358 s each on 16 vCPUs (AMD EPYC, Intel Xeon)."]}